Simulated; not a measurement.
{"material": "amorphous SiO₂/largely crystalline HfO₂ with an oxide layer of 75% Yb and 25% Ti", "family": "dipole layers between amorphous silica and largely crystalline hafnia", "design": {"dopant": "Ti", "codopant": "Yb", "share": 75}, "added_cations_1e14_per_cm2": {"Ti": 1.81, "Yb": 5.44}, "method": "Learned potentials made this structure. NEP89 quenched the two films, and PET-MAD relaxed them, and then, with every mass set to 25 u, melted the middle of the stack at 5000 K, held it at 3200 K for 4.5 ps, cooled it to 1400 K in 9 ps and then to 100 K, and relaxed it. r²SCAN in VASP at 420 eV (PAW, Γ point, dipole correction) then relaxed it for up to 12 steps, towards 0.12 eV/Å. Atoms tagged 0 stayed where the potentials put them, and those tagged 2 moved as one body. A threshold shift is the vacuum step of a blank, which is the same stack with a layer of HfO₂, less this stack's. The learned potential is poor for open 4f shells, so it melted Lu in place of Yb, and only the DFT relaxation tells the two apart. There Yb is trivalent, with its 4f electrons held in the core, so their levels are left out of the gap. Our DFT code has no PAW file of Eu, Gd or Yb with 4f in the core, so VASP calculated these cells. The undoped ones are our DFT code's.", "check_against_measurements": "This method missed its check: for six elements, differences between mean shifts were 0.32 V off, where 0.25 was allowed and predicting no change gives 0.44. That supports a large change's direction, and not its size. The other quantities are unchecked. Measured with Ti alone, in other stacks: about +0.25 V for 1 nm of its oxide (Maeng et al., Applied Physics Letters 96, 082905, 2010). No measured shift was compared for Yb.", "limits": "There is no silicon channel, gate metal or fixed charge, and the layer was put at the interface by hand. The potentials have no explicit long-range electrostatics. PET-MAD's energies favour large dipoles more than r²SCAN's do, so it probably exaggerates differences between layers. The slab's free faces can set its gap. The melt's height is fixed by an assumed volume for each oxide, which the added thickness mostly repeats.", "note": "This is one small glass. Its step scatters from glass to glass by 0.6 to 1.2 V, depending on the layer, so only the mean of many is a prediction. A state's shares are of its weight inside VASP's PAW spheres, and another division would give other shares.", "zero_of_the_shifts": "The blank only adds HfO₂ to HfO₂, which should shift nothing, yet its vacuum step lies 0.26 ± 0.05 V from that of the stack with no layer, for an unknown cause. So the zero of these shifts is unsure by about that much, and those from the blank were mostly more negative than the measured ones. This layer's mean shift is negative from the blank and positive from the stack with no layer, so the calculation doesn't show which way it moves a threshold.", "threshold_shift_of_all_cells_V": {"mean": -0.137, "standard_error": 0.068, "cells": 126, "mean_from_the_stack_with_no_layer": 0.123}, "r2SCAN": {"vacuum_step_hafnia_less_silica_eV": -1.493, "slab_gap_eV": 3.321, "highest_filled_state_shares": {"O": 0.9, "Si": 0.0, "Hf": 0.01, "Yb": 0.09, "Ti": 0.0}, "lowest_empty_state_shares": {"O": 0.11, "Si": 0.01, "Hf": 0.06, "Yb": 0.01, "Ti": 0.82}, "threshold_shift_V": 0.098, "largest_force_left_eV_per_angstrom": 0.139, "dopants": {"Ti": {"effective_coordination_number": 4.26, "oxygen_bond_angstrom": 1.846, "share_of_its_oxygens_on_Si": 0.67, "share_of_its_oxygens_on_Hf": 0.33}, "Yb": {"effective_coordination_number": 5.14, "oxygen_bond_angstrom": 2.195, "share_of_its_oxygens_on_Si": 0.59, "share_of_its_oxygens_on_Hf": 0.56}}, "Si_O_Si_bridges": 35, "oxygens_on_one_Si": 25, "O_O_bonds": 0}, "structure_from_the_learned_potentials": {"cell_angstrom": [10.5, 10.5, 29.0], "elements": "O O Si O Si O O O O O Si Si O O O O O O O Si O O Si O O O O O Si O O O O Si O Si O Si O O Si O O O Si O O O Si O Si Si Si Si Si O O O O O O O O O Si Si Si Si O Si O Si O O O Hf O O O O O O O Hf Hf O O O O O Hf Hf O O O O O O Hf Hf O O Hf O Hf O O Hf Hf O Hf Hf O O Hf O Hf O O Hf O O O O O O Hf O Hf O O Hf O O O Hf O Hf Hf O O Hf Hf O O Yb O Yb Ti O Ti O O Yb Yb O O O O Yb O Yb O O O", "tags": "111011001000011111000100110010101011101010011011010000000011000001111111212212121112222111212211112111111221122112221222212122221122111211222112111111111111111111111", "positions_angstrom": [[2.692, 3.524, 15.114], [0.055, 4.741, 9.777], [2.072, 0.568, 9.482], [2.556, 7.418, 8.677], [1.687, 3.212, 16.295], [10.424, 0.447, 13.003], [2.048, 0.667, 7.85], [3.734, 3.728, 5.916], [1.602, 9.553, 9.813], [0.396, 8.59, 7.632], [4.088, 7.032, 8.326], [5.14, 9.681, 6.797], [4.251, 5.845, 7.239], [4.564, 1.56, 12.38], [4.804, 6.464, 16.194], [8.243, 0.438, 15.643], [0.198, 7.356, 9.846], [1.818, 6.01, 11.397], [7.866, 5.01, 7.527], [4.957, 4.532, 6.601], [5.914, 10.472, 7.999], [8.119, 0.06, 9.344], [1.022, 4.642, 8.49], [4.654, 8.32, 7.536], [6.173, 1.356, 10.48], [6.531, 8.549, 9.964], [7.579, 8.41, 7.828], [7.849, 2.363, 8.266], [9.141, 4.038, 13.416], [9.134, 9.117, 5.755], [10.323, 3.428, 12.465], [1.551, 3.405, 7.578], [6.984, 3.955, 9.962], [1.189, 8.236, 8.98], [7.086, 8.042, 15.416], [0.247, 6.06, 10.81], [6.208, 7.283, 12.227], [7.139, 3.821, 8.346], [2.305, 8.106, 17.809], [9.204, 5.132, 5.384], [3.127, 5.438, 10.631], [6.347, 9.361, 5.722], [3.873, 10.435, 6.124], [2.549, 4.915, 9.214], [5.579, 7.927, 16.091], [7.524, 7.031, 5.641], [5.442, 3.674, 14.148], [4.178, 4.602, 11.416], [2.306, 0.413, 6.266], [3.595, 0.839, 9.97], [7.704, 5.474, 5.979], [7.001, 9.549, 8.822], [0.225, 5.644, 5.772], [2.143, 3.384, 6.036], [7.676, 8.526, 6.202], [5.615, 3.677, 7.817], [6.231, 4.824, 5.572], [2.024, 1.841, 5.533], [4.491, 6.879, 10.016], [8.716, 1.907, 10.945], [0.423, 7.21, 5.316], [0.58, 5.734, 7.366], [1.295, 9.807, 5.6], [1.266, 4.502, 5.207], [0.193, 8.676, 6.04], [5.487, 8.061, 11.058], [8.418, 2.052, 15.772], [7.675, 1.589, 9.737], [9.594, 6.288, 11.843], [0.298, 9.695, 14.043], [9.506, 5.387, 14.298], [4.766, 0.634, 11.079], [9.203, 6.841, 21.958], [3.851, 2.885, 19.921], [7.453, 9.594, 23.732], [5.706, 8.305, 23.352], [3.888, 0.186, 20.076], [2.207, 4.321, 21.768], [4.003, 8.164, 19.724], [3.957, 1.911, 23.791], [9.347, 5.561, 18.281], [7.518, 5.476, 20.134], [7.522, 3.022, 19.63], [9.209, 3.062, 23.356], [0.454, 0.477, 22.258], [5.711, 4.313, 21.772], [0.459, 1.911, 23.785], [6.922, 2.5, 16.125], [0.436, 0.191, 20.08], [7.448, 0.183, 20.101], [9.204, 8.306, 23.35], [9.098, 9.34, 19.662], [3.95, 9.595, 23.726], [7.454, 7.153, 23.779], [4.51, 9.004, 15.668], [2.122, 0.241, 18.11], [3.942, 5.447, 20.077], [5.586, 0.205, 18.164], [7.455, 5.722, 22.252], [5.71, 9.373, 19.646], [5.852, 8.016, 17.809], [0.541, 4.361, 16.502], [7.472, 6.636, 18.436], [0.936, 1.778, 16.236], [2.194, 9.391, 19.622], [3.952, 7.155, 23.778], [3.955, 4.35, 23.724], [3.941, 1.474, 18.232], [0.294, 1.348, 18.112], [0.45, 9.596, 23.723], [3.953, 5.724, 22.252], [8.867, 9.097, 16.031], [0.412, 8.189, 19.651], [7.459, 1.909, 23.793], [3.955, 0.477, 22.264], [0.456, 4.352, 23.72], [2.228, 4.112, 19.623], [5.709, 9.564, 21.774], [2.206, 6.844, 21.954], [5.709, 3.059, 23.359], [2.208, 1.591, 21.97], [9.213, 0.091, 18.086], [5.704, 6.838, 21.962], [8.777, 8.162, 17.881], [2.202, 9.567, 21.768], [9.207, 4.316, 21.769], [2.208, 3.063, 23.354], [5.708, 1.588, 21.977], [4.004, 6.73, 18.302], [3.775, 1.106, 16.212], [9.206, 1.592, 21.972], [7.456, 0.474, 22.265], [0.542, 5.436, 20.11], [2.305, 5.6, 18.187], [10.356, 6.997, 16.367], [2.204, 8.307, 23.348], [9.128, 2.448, 17.239], [5.612, 4.008, 19.695], [0.454, 5.726, 22.246], [7.459, 4.35, 23.727], [9.199, 9.567, 21.772], [9.225, 4.135, 19.721], [0.649, 6.768, 18.279], [0.455, 7.156, 23.774], [4.759, 9.501, 11.405], [4.087, 2.167, 14.387], [5.403, 2.911, 17.972], [7.269, 1.506, 18.176], [9.574, 5.399, 16.154], [0.222, 9.828, 15.737], [10.347, 1.756, 11.714], [1.869, 9.43, 13.959], [7.737, 4.519, 12.786], [5.968, 3.623, 11.896], [2.583, 9.744, 15.983], [7.687, 5.512, 16.455], [9.023, 2.842, 14.527], [2.429, 3.02, 17.81], [7.366, 8.125, 19.907], [8.146, 6.894, 13.166], [5.712, 5.467, 18.304], [5.869, 4.401, 16.119], [0.341, 2.92, 19.433], [9.468, 8.635, 13.989], [1.07, 1.532, 10.341]]}, "structure_after_r2SCAN": {"cell_angstrom": [10.5, 10.5, 29.0], "elements": "O O Si O Si O O O O O Si Si O O O O O O O Si O O Si O O O O O Si O O O O Si O Si O Si O O Si O O O Si O O O Si O Si Si Si Si Si O O O O O O O O O Si Si Si Si O Si O Si O O O Hf O O O O O O O Hf Hf O O O O O Hf Hf O O O O O O Hf Hf O O Hf O Hf O O Hf Hf O Hf Hf O O Hf O Hf O O Hf O O O O O O Hf O Hf O O Hf O O O Hf O Hf Hf O O Hf Hf O O Yb O Yb Ti O Ti O O Yb Yb O O O O Yb O Yb O O O", "tags": "111011001000011111000100110010101011101010011011010000000011000001111111212212121112222111212211112111111221122112221222212122221122111211222112111111111111111111111", "positions_angstrom": [[2.584, 3.468, 14.913], [0.027, 4.717, 9.751], [2.052, 0.56, 9.46], [2.556, 7.418, 8.677], [1.547, 3.108, 16.049], [10.366, 0.371, 12.868], [2.048, 0.667, 7.85], [3.734, 3.728, 5.916], [1.587, 9.553, 9.82], [0.396, 8.59, 7.632], [4.088, 7.032, 8.326], [5.14, 9.681, 6.797], [4.251, 5.845, 7.239], [4.569, 1.544, 12.262], [4.691, 6.343, 15.911], [8.102, 0.302, 15.337], [0.196, 7.348, 9.839], [1.743, 5.984, 11.41], [7.866, 5.01, 7.527], [4.957, 4.532, 6.601], [5.914, 10.472, 7.999], [8.153, 0.041, 9.313], [1.022, 4.642, 8.49], [4.654, 8.32, 7.536], [6.157, 1.296, 10.389], [6.538, 8.574, 9.987], [7.579, 8.41, 7.828], [7.849, 2.363, 8.266], [9.074, 3.976, 13.212], [9.134, 9.117, 5.755], [10.333, 3.427, 12.328], [1.551, 3.405, 7.578], [6.957, 3.977, 9.945], [1.189, 8.236, 8.98], [6.997, 7.914, 15.158], [0.185, 6.039, 10.776], [6.109, 7.244, 12.186], [7.139, 3.821, 8.346], [2.185, 7.934, 17.533], [9.204, 5.132, 5.384], [3.046, 5.415, 10.651], [6.347, 9.361, 5.722], [3.873, 10.435, 6.124], [2.529, 4.924, 9.211], [5.479, 7.798, 15.811], [7.524, 7.031, 5.641], [5.297, 3.65, 13.959], [4.12, 4.592, 11.398], [2.306, 0.413, 6.266], [3.574, 0.848, 9.911], [7.704, 5.474, 5.979], [7.001, 9.549, 8.822], [0.225, 5.644, 5.772], [2.143, 3.384, 6.036], [7.676, 8.526, 6.202], [5.615, 3.677, 7.817], [6.231, 4.824, 5.572], [2.024, 1.841, 5.533], [4.498, 6.897, 9.992], [8.64, 1.906, 10.94], [0.423, 7.21, 5.316], [0.58, 5.734, 7.366], [1.295, 9.807, 5.6], [1.266, 4.502, 5.207], [0.193, 8.676, 6.04], [5.432, 8.039, 11.004], [8.268, 1.915, 15.461], [7.664, 1.551, 9.696], [9.488, 6.23, 11.76], [0.196, 9.569, 13.844], [9.464, 5.28, 14.128], [4.753, 0.595, 10.981], [9.048, 6.638, 21.622], [3.712, 2.712, 19.636], [7.298, 9.391, 23.396], [5.551, 8.102, 23.016], [3.721, 0.006, 19.767], [2.053, 4.118, 21.433], [3.872, 7.994, 19.419], [3.802, 1.708, 23.455], [9.192, 5.444, 18.04], [7.358, 5.282, 19.829], [7.375, 2.856, 19.289], [9.055, 2.859, 23.021], [0.3, 0.274, 21.922], [5.556, 4.11, 21.436], [0.304, 1.708, 23.45], [6.778, 2.386, 15.81], [0.277, 0.01, 19.755], [7.306, 0.002, 19.765], [9.049, 8.103, 23.015], [8.942, 9.165, 19.346], [3.796, 9.392, 23.39], [7.3, 6.95, 23.443], [4.418, 8.881, 15.39], [1.97, 0.076, 17.809], [3.804, 5.266, 19.768], [5.42, 0.043, 17.881], [7.3, 5.519, 21.916], [5.568, 9.19, 19.336], [5.726, 7.868, 17.531], [0.403, 4.249, 16.337], [7.319, 6.482, 18.171], [0.79, 1.684, 15.922], [2.042, 9.222, 19.307], [3.797, 6.952, 23.442], [3.8, 4.148, 23.388], [3.787, 1.304, 17.959], [0.145, 1.177, 17.774], [0.296, 9.393, 23.387], [3.799, 5.521, 21.916], [8.76, 8.999, 15.824], [0.262, 8.021, 19.328], [7.304, 1.706, 23.457], [3.801, 0.274, 21.928], [0.302, 4.149, 23.384], [2.092, 3.93, 19.318], [5.554, 9.361, 21.438], [2.051, 6.641, 21.618], [5.555, 2.856, 23.023], [2.053, 1.388, 21.634], [9.078, -0.102, 17.746], [5.55, 6.634, 21.626], [8.564, 8.02, 17.615], [2.048, 9.364, 21.432], [9.053, 4.113, 21.433], [2.053, 2.86, 23.018], [5.553, 1.385, 21.641], [3.868, 6.575, 17.999], [3.61, 0.944, 15.96], [9.051, 1.389, 21.637], [7.302, 0.271, 21.929], [0.416, 5.244, 19.791], [2.206, 5.422, 17.895], [10.241, 6.915, 16.16], [2.049, 8.104, 23.012], [8.976, 2.275, 16.942], [5.461, 3.835, 19.384], [0.299, 5.523, 21.911], [7.305, 4.147, 23.391], [9.044, 9.364, 21.436], [9.069, 3.946, 19.401], [0.554, 6.578, 18.015], [0.301, 6.953, 23.438], [4.697, 9.481, 11.337], [3.98, 2.094, 14.212], [5.25, 2.736, 17.676], [7.104, 1.336, 17.85], [9.448, 5.307, 15.954], [0.119, 9.717, 15.536], [10.304, 1.724, 11.63], [1.758, 9.245, 13.748], [7.65, 4.486, 12.667], [5.893, 3.571, 11.808], [2.482, 9.565, 15.74], [7.551, 5.407, 16.194], [8.892, 2.7, 14.223], [2.286, 2.839, 17.546], [7.208, 7.942, 19.648], [8.019, 6.819, 13.07], [5.568, 5.31, 18.016], [5.746, 4.3, 15.893], [0.175, 2.739, 19.105], [9.366, 8.537, 13.792], [1.044, 1.551, 10.279]]}, "run_times": ["melt and quench of 2 cells with the learned potential PET-MAD, 64 runs (165 atoms): 2,220 to 6,643 s each on 4 vCPUs (AMD EPYC, Intel Xeon).", "r²SCAN relaxation in VASP, 127 runs (165 atoms): 1,233 to 15,288 s each on 16 vCPUs (AMD EPYC, Intel Xeon).", "HSE06 single point in VASP, 4 runs (165 atoms): 1,239 to 1,842 s each on 16 vCPUs (AMD EPYC, Intel Xeon)."]}